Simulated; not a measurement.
{"formula": "Ca2Rh3Ir2B4", "space_group": "Fmmm", "property": "Mössbauer parameters", "of": {"nucleus": "193Ir"}, "method": {"name": "r²SCAN", "program": "dft", "known_error": "These runs use's own PAW data, which differ from the ground state's."}, "notes": ["Spin–orbit coupling is left out, which can move the gradients at and beside Ir. In our tests it moved some heavy elements' by next to nothing, and Bi's in Bi₂Se₃ by over half."], "structure": {"cell": {"a": 5.516, "b": 9.763, "c": 11.229}, "sites": [["Ca", "8i", 0, 0, 0.3586], ["Rh", "4a", 0, 0, 0], ["Rh", "8f", 0.25, 0.25, 0.25], ["Ir", "8e", 0.25, 0.25, 0], ["B", "16m", 0, 0.1632, 0.1294]], "relaxed_in": "r²SCAN", "starting_structure": "a calculated one from the Open Quantum Materials Database"}, "values": {"sites": {"Ir": {"isomer_shift_mm_per_s": -0.15, "quadrupole_splitting_mm_per_s": 2.67, "Vzz_1e21_V_per_m2": 17.3, "asymmetry": 0.14, "Vzz_axis": "at 81° to its shortest bond (to B)"}}}, "ground_state": {"method": "r²SCAN", "program": "dft", "energy_above_hull_meV_per_atom": 52, "magnetic_order": "none"}, "notes_on_the_results": {"notes": ["The parameters are for atoms at rest. Velocities are for the γ ray of 73 keV. The splitting has the sign of eQVzz, for the ground level's tabulated quadrupole moment Q of +751 mb (Stone, IAEA, INDC(NDS)-0833, 2021).", "By Löwdin's projections in the DFT code, Ir's d orbitals hold 7.89 electrons, and dxy + dx²−y² − (dxz + dyz)/2 − dz² is −0.36, with z along the axis of Vzz. These counts move charge from anions to cations, so they compare only between sites with like neighbours, and to about 0.03 electron. A positive imbalance makes Vzz more positive, but uneven p orbitals, which aren't counted, often outweigh it.", "The isomer shift is against Ir metal, from the density at the nucleus by a straight line that is fitted to the measured shifts of 7 sites. So few sites make the known error itself unsure, and five of them are complex ions, which we calculated in salts of our own choice."]}, "run_times": {"this_property": ["r²SCAN single point with electric field gradients (11 atoms, 1,372 k-points): 96 s on 4 vCPUs (Intel Xeon).", "r²SCAN single point with electric field gradients on a coarser k-mesh as a check (11 atoms, 675 k-points): 39 s on 4 vCPUs (Intel Xeon).", "r²SCAN single point (11 atoms, 675 k-points): 21 s on 16 vCPUs (Intel Xeon).", "Together these used 15 vCPU-minutes."]}}